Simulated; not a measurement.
{"formula": "Sn2Ta2O7", "space_group": "Fd-3m", "property": "band gap", "method": {"name": "HSE06, without phonons or spin–orbit coupling, but for the values that name the coupling", "program": "dft", "known_error": "In our tests on 25 oxides of early transition metals to which it gave 2 to 4 eV, HSE06 missed the measured gap, mostly an edge of absorption, by 0.4 eV on average, and was usually too wide."}, "notes": ["The change that spin–orbit coupling makes to the gap is from HSE06 made self-consistent with it."], "values": {"band_gap_eV": 2.31, "gap_type": "indirect", "valence_top_at": "L", "conduction_bottom_at": "Γ", "least_direct_gap_eV": 2.46, "least_direct_gap_at": "L", "band_gap_with_spin_orbit_eV": 2.26, "least_direct_gap_with_spin_orbit_eV": 2.3}, "structure": {"origin_choice": 2, "cell": {"a": 10.629}, "sites": [["Sn", "16c", 0, 0, 0], ["Ta", "16d", 0.5, 0.5, 0.5], ["O", "8a", 0.125, 0.125, 0.125], ["O", "48f", 0.4377, 0.125, 0.125]], "relaxed_in": "r²SCAN", "starting_structure": "a calculated one from the Materials Project"}, "ground_state": {"method": "r²SCAN", "program": "dft", "energy_above_hull_meV_per_atom": 137, "band_gap_eV": 1.65, "band_gap_with_spin_orbit_eV": 1.6, "magnetic_order": "none"}, "run_times": {"this_property": ["HSE06 single point with band energies, 2 runs (22 atoms): 15 s (3×3×3 k-mesh, bands at 3 k-points) and 15 s (16 k-points, bands at 1 k-point) on 16 vCPUs (AMD EPYC).", "HSE06+SOC single point with band energies (22 atoms, 16 k-points, bands at 1 k-point): 70 s on 32 vCPUs (AMD EPYC).", "Together these used 45 vCPU-minutes."]}}